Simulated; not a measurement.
{"formula": "LaIn2S4", "space_group": "Cmcm", "property": "Bader charges", "method": {"name": "r²SCAN, with Bader's analysis of the density", "program": "our DFT code", "known_error": "In our tests on over 100 crystals, our DFT code's and VASP's mean charges of an element differed by 0.01 e in the median, and by about 0.3 e at most, in perchlorates, where our DFT code's match a calculation with all the electrons."}, "notes": ["A Bader charge is not an oxidation state: in a salt it's usually smaller, and in an alloy it also counts how the atoms share the space.", "Our own script averages the atoms' charges, and gives any maximum of the density on a bond between two like atoms of a non-metal or metalloid to those atoms.", "Electrons between the atoms, as in an electride, count as an atom's unless the density has a maximum there."], "structure": {"cell": {"a": 3.962, "b": 12.697, "c": 12.954}, "sites": [["La", "4c", 0, 0.1126, 0.25], ["In", "8f", 0, 0.3692, 0.0634], ["S", "4a", 0, 0, 0], ["S", "4c", 0, 0.4471, 0.25], ["S", "8f", 0, 0.2772, 0.6174]], "relaxed_in": "r²SCAN", "starting_structure": "a calculated one from the Alexandria database"}, "values": {"mean_charges_e": {"La": 1.92, "In": 1.26, "S": -1.11}, "mean_basin_volumes_Å3": {"La": 21.3, "In": 16.8, "S": 27.0}}, "ground_state": {"method": "r²SCAN", "program": "our DFT code", "energy_above_hull_meV_per_atom": 83, "magnetic_order": "none"}, "run_times": {"this_property": ["Our DFT code, r²SCAN single point with Bader charges (14 atoms, 324 k-points): 10 s on 16 vCPUs (AMD EPYC)."]}}